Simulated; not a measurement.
{"formula": "C15H10CdO6", "space_group": "P2/c", "property": "point defect", "of": {"defect": "O vacancy", "site": ["O", "2e", 0, 0.5066, 0.25]}, "method": {"name": "r²SCAN+rVV10 supercell at one k-point, searched from several starting structures in PBEsol, corrected for its size, and set against HSE06's band edges", "program": "VASP 6.6.1, with our DFT code for the band edges and the permittivity, and pydefect 0.10.1 for the correction", "known_error": "Seven anion vacancies' levels were 0.6 eV from measured ones on average; formation energies were 0.5 eV off for Schottky and Frenkel pairs, nearly all in halides, and a like calculation of neutral oxygen vacancies was 0.8 eV off."}, "notes": ["Charges from +2 to −2 were calculated, in a supercell of 128 atoms whose images lie 9.2 Å apart. There, at one mean-value k-point, away from Γ, VASP relaxed 17 defect structures with PBEsol, and then, with r²SCAN+rVV10, the best at each charge that the defect held. A relaxation stops, often at its first step in the second functional, once it is predicted to gain under 4 meV more in the first or 8 meV in the second, and that gain is counted. One that runs out of steps may have up to 50 meV left. The size correction (after Kumagai and Oba) uses a static permittivity of 4.4 to 6.8 by axis. Of three sites it is on the one that is lowest at a charge of 0, by 0.48 and 0.58 eV in PBEsol. Its other charges were started only there, and on another site its levels may differ. Of the four sites that O has, only three were calculated.", "The remaining notes are on the crystal's structure and ground state.", "The gap in r²SCAN+rVV10 is typically 20 to 30% too narrow, by our tests."], "caution": "Some of these results are doubtful; see the notes after them.", "values": {"host_band_gap_eV": 3.31, "stable_charges": [2, 0], "further_charges_may_be_stable": true, "transition_levels": [{"charges": "+2/0", "above_valence_band_eV": 1.31, "below_conduction_band_eV": 2.0}], "formation_energy_with_fermi_level_at_valence_band_top_eV": {"+2": -1.38, "0": 1.25}, "formation_energy_with_fermi_level_in_mid_gap_eV": 1.25, "growth_for_these_energies": {"chemical_potentials_from_elements_at_0_K_eV": {"O": -2.49}, "in_equilibrium_with": ["the phases into which the crystal would decompose, in its place", "elemental C", "solid H₂O from the Materials Project", "solid Cd(OH)₂ from the Materials Project", "solid CdCO₃ from the Materials Project"]}}, "structure": {"cell": {"a": 14.846, "b": 6.316, "c": 6.712, "beta": 102.76}, "sites": [["Cd", "2e", 0, 0.1551, 0.25], ["H", "4g", 0.0382, 0.3981, 0.8491], ["H", "4g", 0.1816, 0.4571, 0.1354], ["H", "4g", 0.3149, 0.1041, 0.4844], ["H", "4g", 0.3344, 0.3708, 0.7495], ["H", "4g", 0.4662, 0.0673, 0.0954], ["C", "2f", 0.5, 0.475, 0.25], ["C", "4g", 0.1487, 0.0574, 0.9842], ["C", "4g", 0.239, 0.1649, 0.0539], ["C", "4g", 0.2442, 0.3725, 0.1276], ["C", "4g", 0.3196, 0.0559, 0.0435], ["C", "4g", 0.3294, 0.4683, 0.1925], ["C", "4g", 0.4047, 0.1526, 0.1081], ["C", "4g", 0.4108, 0.3589, 0.1856], ["O", "2e", 0, 0.5066, 0.25], ["O", "2f", 0.5, 0.6692, 0.25], ["O", "4g", 0.0735, 0.1624, 0.9694], ["O", "4g", 0.147, 0.1349, 0.435]], "relaxed_in": "r²SCAN+rVV10", "starting_structure": "a measured one from the Crystallography Open Database"}, "ground_state": {"method": "r²SCAN+rVV10", "program": "our DFT code", "energy_above_hull_meV_per_atom": 177, "magnetic_order": "none"}, "notes_on_the_results": {"notes": ["Aligned by the mean electrostatic potential, HSE06's valence-band top lies 0.36 eV below r²SCAN+rVV10's, and its conduction-band bottom 0.39 eV above r²SCAN+rVV10's, whose gap is 2.56 eV with the supercell's settings. Unless it is said below, a deep level stays put while those edges move, so its depth changes by that edge's shift.", "The level (+2/0) is where those two charges cross, but the charge +1 may be stable between them, since its electron might trap itself in so polar a crystal, and no distortion that would trap it was calculated. The charge of 0 may not be stable at all, since the state at a charge of +1 may lie lower.", "At a charge of 0, its 2 nearest H (at first 0.98 Å away) move about 0.6 Å inwards, and two H have formed a bond of 0.75 Å. At a charge of +2, one H atom nearby moves 1.3 Å away from the site, and then has 1 O at 0.99 Å, while one other H atom moves 1.3 Å away from the site, and 4 atoms have between them formed 2 H–O bonds of 0.99 Å.", "By these energies the crystal can't form from H₂ and O₂ at 1000 K and 1 bar (−0.71 eV for H and −1.10 eV for O), so, of the growths that its competing phases allow, the one that needs the least of those gases is taken, whether or not it is the best. These energies put the crystal 177 meV per atom above its competing phases of other formulas, so it is taken as level with them, which narrows the chemical potentials' range or fixes them.", "These further numbers aren't settled. With a calculated band mass of 4.8 free-electron masses, a hydrogen-like model would bind the electron at a charge of +1 by roughly 9.9 eV, though it doesn't hold for so tight an orbit.", "With the Fermi level less than 0.69 eV above the valence-band top its energy is below zero, so it would form until it had pushed the Fermi level back. No growth is in equilibrium with so unstable a crystal. Its own atoms' chemical potentials are on average 0.18 eV higher than those that are used, and one element's may be many times that, which would shift the formation energies, but not the levels.", "Only the nearest neighbours are listed, so longer bonds may be left out. HSE06 often makes so wide a gap too narrow, by a few tenths of an eV or, in the widest, by over 2 eV, so levels may lie further from one edge or both than is given, and one just inside the true gap may be missed. The edges' error also passes into the formation energies of charged states, and of those with a shallow or localised carrier.", "The remaining notes are on the crystal's structure and ground state.", "Its volume ends 7% smaller and its cell's c ends 6% shorter than in the measured structure from which it began. The calculation leaves out thermal and zero-point expansion."]}, "run_times": {"this_property": ["Our DFT code, r²SCAN single point, 2 runs (64 atoms): 11 s (18 k-points) and 22 s (72 k-points) on 16 vCPUs (AMD EPYC).", "Our DFT code, r²SCAN single point with band energies, 3 runs (64 atoms): from 14 s (18 k-points, bands at 22 k-points) to 28 s (18 k-points, bands at 56 k-points) on 16 vCPUs, summing to 63 s.", "Our DFT code, HSE06 single point with band energies (64 atoms, 18 k-points, bands at 2 k-points): 3.5 min on 32 vCPUs (Intel Xeon).", "Our DFT code, r²SCAN DFPT Γ-point phonons, permittivity and Born charges with their ground state (64 atoms, 32 k-points, further k-points of its own for the field's response): 5.3 min on 16 vCPUs (Intel Xeon).", "pydefect, finite-size charge corrections, 13 runs: 2 to 4 s each on 4 vCPUs (AMD EPYC), summing to 36 s.", "Its runs, timed or not, include those on the perfect crystal, and any on an element, but not those behind its hull of competing phases."]}}